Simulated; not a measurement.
{"formula": "C14H14AgClN4O6", "space_group": "C2/c", "property": "effective masses", "method": {"name": "r²SCAN+rVV10 without spin–orbit coupling or phonons, as the bare bands' conductivity masses, averaged over each edge's carriers at 300 K", "program": "The DFT code and BoltzTraP2 26.3.1", "known_error": "We have no test on bands as narrow as its holes', whose masses depend strongly on the functional, and whose real carriers often hop as small polarons, while in our tests the electrons' masses of 12 semiconductors were 8% off HSE06's."}, "notes": ["A carrier's mass is the harmonic mean over directions.", "The distance to the next band is the least at one k-point, among the states within 0.1 eV of the edge.", "A density-of-states mass gives the effective density of states at 300 K, and can lie under the conductivity mass where a band isn't parabolic.", "Values are capped at 50 mₑ. A heavier mass is only rough, and the interpolation's noise can make it far too light.", "Coordinates of k are in the reciprocal axes of the conventional cell.", "The remaining notes are on the crystal's structure and ground state.", "r²SCAN+rVV10 puts Cu's and Ag's filled d levels too high, so such a compound's gap is typically 0.6 to 1.1 eV too narrow, and can close."], "structure": {"cell": {"a": 23.24, "b": 5.054, "c": 13.561, "beta": 108.56}, "sites": [["Ag", "4a", 0, 0, 0], ["C", "8f", 0.0779, 0.4927, 0.4951], ["C", "8f", 0.1074, 0.2929, 0.6563], ["C", "8f", 0.1212, 0.31, 0.0299], ["C", "8f", 0.1514, 0.4848, 0.6975], ["C", "8f", 0.158, 0.3115, 0.1329], ["C", "8f", 0.1913, 0.4513, 0.807], ["C", "8f", 0.2395, 0.1661, 0.5379], ["O", "8f", 0.0335, 0.2573, 0.1997], ["O", "8f", 0.0423, 0.0727, 0.8272], ["O", "8f", 0.2015, 0.2267, 0.8453], ["N", "8f", 0.0709, 0.2976, 0.5576], ["N", "8f", 0.2164, 0.3285, 0.3585], ["H", "8f", 0.0481, 0.4889, 0.4153], ["H", "8f", 0.101, 0.1333, 0.705], ["H", "8f", 0.1255, 0.1607, 0.9755], ["H", "8f", 0.1921, 0.1601, 0.1617], ["H", "8f", 0.196, 0.2426, 0.5407], ["H", "8f", 0.2031, 0.1464, 0.3275], ["H", "8f", 0.2334, 0.0386, 0.0117], ["Cl", "4e", 0, 0.0922, 0.25]], "relaxed_in": "r²SCAN+rVV10", "starting_structure": "a measured one from the Crystallography Open Database"}, "values": {"electron_mass_mₑ": 2.4, "electron_masses_by_direction_mₑ": {"along b": 1.3, "at 16° from the normal to the bc plane": 2.3, "at 16° from c": 40}, "electron_density_of_states_mass_mₑ": 3.1, "effective_density_of_conduction_states_at_300_K_per_cm3": 1.4e+20, "conduction_bottom_at": "Γ", "distance_to_the_next_conduction_band_eV": 0.0, "hole_mass_mₑ": 40, "hole_masses_by_direction_mₑ": {"at 3° from c": 18, "along b": "over 50", "at 3° from the normal to the bc plane": "over 50"}, "hole_density_of_states_mass_mₑ": 16, "effective_density_of_valence_states_at_300_K_per_cm3": 1.6e+21, "valence_top_at": "zone-boundary point k = (0.5, 0.5, 0)", "distance_to_the_next_valence_band_eV": 0.0}, "ground_state": {"method": "r²SCAN+rVV10", "program": "dft", "energy_above_hull_meV_per_atom": 424, "magnetic_order": "none"}, "notes_on_the_results": {"notes": ["The valence band comes within 0.02 eV of its top at Γ too.", "Holes, whose edge lies at the zone-boundary point k = (0.5, 0.5, 0): 18.4 mₑ at 3° from c, 67 along b and 160 at 3° from the normal to the bc plane, with a harmonic mean of 39.7. Their band comes within 0.02 eV of that edge at Γ, where the gap counts as direct. Their density-of-states mass, with all bands and valleys, is 15.9 mₑ. At the edge's own wavevector, the next band lies 0.05 eV lower. Among the states within 0.1 eV of the edge, that vertical distance falls to zero.", "The interpolation failed our checks on a uniform k-mesh of 81 points, so these masses are from one of 225, with any finer points near the band edges.", "The remaining notes are on the crystal's structure and ground state.", "Its volume ends 6% smaller than in the measured structure from which it began. The calculation leaves out thermal and zero-point expansion."]}, "run_times": {"this_property": ["r²SCAN+rVV10 single point with band energies, 13 runs (80 atoms, 15 k-points): from 7 s (bands at 1 k-point) to 2.5 min (bands at 727 k-points) on 16 vCPUs (AMD EPYC), summing to 14 min.", "BoltzTraP2, band interpolation and Boltzmann transport (80 atoms, 6 bands, 271 irreducible k-points): 4 s on 4 vCPUs (AMD EPYC).", "BoltzTraP2, band interpolation and Boltzmann transport (80 atoms, 6 bands, 1,255 irreducible k-points): 37 s on 32 vCPUs (Intel Xeon).", "Together these used 4.0 vCPU-hours."]}}